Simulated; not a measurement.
{"formula": "Zr3CoAl2C", "space_group": "Fd-3m", "property": "relaxed structure and formation energy", "method": {"name": "r²SCAN", "program": "dft", "known_error": "On alloys and other crystals with few anions or none in our tests, it missed measured formation enthalpies by 0.05 eV per atom and volumes by 1.5% on average. Its competing phases and elements may have used any of our builds. Put on one zero, their energies agreed within 0.13 meV per atom in nine of ten, but about one magnetic run in fifty ended in another state."}, "notes": ["A learned potential took the relaxation's first steps, and DFT finished it. No distortion of lower symmetry was looked for, except any that an order of spins or orbitals brings, so the crystal may be unstable against one.", "The hull is built from a list of measured and predicted phases of these elements, in the same method. Most of those were relaxed by a learned potential and then loosely by DFT, which in a few left the potential's cell as it was.", "In our tests the cohesive energies of 22 transition metals missed by 0.4 eV per atom on average, and a compound carries its elements' errors in proportion.", "The states at the Fermi level are averaged over about 0.1 eV.", "Our list of phases has no other structure of this formula, so none was compared.", "r²SCAN puts the magnetic metals Cr, Fe and Co too low in energy beside many of their compounds, so one that has been made can seem unstable, most of all where that element is among its competing phases. In our tests, the formation energies of CoSb, Co₂P, Zr₂Co, HfCo₂, FeGe, FeSi and Cr₃Si lay about 0.1 to 0.2 eV per atom above measured ones, but those of Pt's alloys with Cr or Fe (CrPt₃, FePt, FePt₃ and Fe₃Pt) lay about as far below."], "structure": {"origin_choice": 2, "cell": {"a": 12.086}, "sites": [["Zr", "48f", 0.4257, 0.125, 0.125], ["Co", "16c", 0, 0, 0], ["Al", "32e", 0.2032, 0.2032, 0.2032], ["C", "16d", 0.5, 0.5, 0.5]], "relaxed_in": "r²SCAN", "before_relaxation": {"source": "a guess, made by putting other elements into another crystal's structure, and relaxing or resizing it with learned potentials", "space_group": "Fd-3m", "origin_choice": 2, "cell": {"a": 12.123}, "sites": [["Zr", "48f", 0.4292, 0.125, 0.125], ["Co", "16c", 0, 0, 0], ["Al", "32e", 0.2036, 0.2036, 0.2036], ["C", "16d", 0.5, 0.5, 0.5]]}}, "values": {"formation_energy_eV_per_atom": -0.685, "energy_above_hull_meV_per_atom": 0, "cohesive_energy_eV_per_atom": 5.91, "band_gap_eV": 0.0, "states_at_fermi_level_per_eV_per_atom": 0.6, "unenhanced_sommerfeld_coefficient_mJ_per_K2_per_mol_of_atoms": 1.41, "density_g_per_cm3": 6.0, "volume_Å3_per_atom": 15.76, "magnetic_order": "none", "list_of_orders": [{"order": "parallel spins (0.3 μB on Co)", "energy_meV_per_magnetic_atom": -1.5}, {"order": "no moments", "energy_meV_per_magnetic_atom": 0}], "dimensions_of_bonding": 3, "is_polar": false, "nearest_neighbours_Å": {"Zr–C": 2.32, "Co–Al": 2.58}, "neighbours": {"Zr": "2 C at 2.32 Å (134° apart), 4 Al (2 at 2.96 and 2 at 3.00 Å), 2 Co at 3.01 Å and 8 Zr (4 at 3.14 and 4 at 3.41 Å)", "Co": "6 Al at 2.58 Å and 6 Zr at 3.01 Å [icosahedron]", "Al": "3 Co at 2.58 Å, 3 Al at 2.67 Å and 6 Zr (3 at 2.96 and 3 at 3.00 Å) [icosahedron]", "C": "6 Zr at 2.32 Å [CZr₆ octahedron, angles 85 to 95°]"}, "lowest_mixture_of_other_formulas": [{"formula": "Zr6Al7", "space_group": "R-3m", "share_of_atoms": 0.39, "formation_energy_eV_per_atom": -0.558, "structure_is_by_analogy": true}, {"formula": "Zr6C5", "space_group": "C2/m", "share_of_atoms": 0.314, "formation_energy_eV_per_atom": -0.975, "structure_is_from": "Alexandria"}, {"formula": "Co2ZrAl", "space_group": "Fm-3m", "share_of_atoms": 0.286, "formation_energy_eV_per_atom": -0.513, "structure_is_from": "the Materials Project"}, {"formula": "Zr4Al3", "space_group": "P6/mmm", "share_of_atoms": 0.01, "formation_energy_eV_per_atom": -0.512, "structure_is_from": "the Materials Project"}], "energy_above_that_mixture_meV_per_atom": -9}, "notes_on_the_results": {"notes": ["The formation energy is relative to ω-Zr (lower in r²SCAN than its usual form), ferromagnetic fcc Co (lower in r²SCAN than its usual form), fcc Al and graphite.", "The relaxed crystal is itself among the listed phases, one built by analogy with a form of Ta₃CoAl₂C.", "This is the lowest state found from seven collinear starts. The list's distances and energies, per Co, are from rougher runs with fewer k-points, on the structure relaxed from parallel spins. With the two compared states relaxed and with the full k-points, the lowest of them loses its moments."]}, "run_times": {"relaxation_and_ground_state": ["The learned potential PET-OMat, first guess at the structure, which DFT may not use (28 atoms): 12 s on 4 vCPUs (AMD EPYC).", "r²SCAN single point, 3 runs (28 atoms): from 10 s (128 k-points, light settings) to 31 s (3×3×3 k-mesh, spin-polarised) on 4 vCPUs (AMD EPYC), summing to 53 s.", "r²SCAN single point, 10 runs: from 6 s (28 atoms, 5×5×5 k-mesh, spin-polarised, light settings) to 4.3 min (56 atoms, 64 k-points, spin-polarised, light settings) on 16 vCPUs (AMD EPYC), summing to 13 min.", "r²SCAN relaxation, 2 runs (28 atoms, 5×5×5 k-mesh, spin-polarised, 6 steps): 31 to 33 s each on 16 vCPUs (AMD EPYC).", "r²SCAN single point with band energies (28 atoms, 5×5×5 k-mesh, bands at 29 k-points): 12 s on 16 vCPUs (AMD EPYC).", "Together these used 3.8 vCPU-hours."]}}